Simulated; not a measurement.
{"formula": "La4Ga3", "space_group": "R-3m", "property": "plasma frequency and Fermi velocity", "method": {"name": "r²SCAN", "program": "The DFT code and BoltzTraP2 26.3.1", "known_error": "In our tests on 28 metals, its plasma frequencies missed the measured ones by 13% in the median and were mostly too high, most of all in the magnets Fe and FeSn, at 1.7 and 2.6 times the measured."}, "notes": ["BoltzTraP2 interpolated the bands from 290 irreducible k-points. The sums over the Fermi surface are at 300 K, without spin–orbit coupling. The plasma frequency is Drude's, unscreened. All electrons are taken to have one mean free path λ, which isn't calculated. Correlations that make electrons heavier are left out."], "structure": {"cell": {"a": 5.286, "c": 25.664}, "sites": [["La", "6c", 0, 0, 0.1265], ["La", "6c", 0, 0, 0.3785], ["Ga", "3a", 0, 0, 0], ["Ga", "6c", 0, 0, 0.2485]], "relaxed_in": "r²SCAN", "starting_structure": "a calculated one from the Alexandria database"}, "values": {"plasma_frequency_eV": 2.55, "rms_fermi_velocity_1e5_m_per_s": 2.56, "resistivity_times_mean_free_path_1e-16_ohm_m2": 20.7, "lowest_plasma_frequency_eV": 2.42, "highest_plasma_frequency_eV": 2.62, "resistivity_times_mean_free_path_along_best_axis_1e-16_ohm_m2": 20.1, "resistivity_times_mean_free_path_along_worst_axis_1e-16_ohm_m2": 21.8}, "ground_state": {"method": "r²SCAN", "program": "dft", "energy_above_hull_meV_per_atom": 111, "magnetic_order": "none"}, "notes_on_the_results": {"notes": ["The plasma frequency is 2.62 eV in the ab plane and 2.42 along c, with a root mean square of 2.55. On their own k-mesh, these sums have 1.12 states per eV and atom at the Fermi level.", "The resistivity times λ is 20.1 × 10⁻¹⁶ Ω m² in the ab plane and 21.8 along c, with a harmonic mean of 20.7."]}, "run_times": {"this_property": ["r²SCAN single point with band energies (7 atoms, 256 k-points, bands at 48 k-points): 26 s on 4 vCPUs (Intel Xeon).", "r²SCAN single point with band energies, 4 runs (7 atoms, 256 k-points): from 11 s (bands at 132 k-points) to 25 s (bands at 320 k-points) on 16 vCPUs (Intel Xeon), summing to 76 s.", "BoltzTraP2, band interpolation and Boltzmann transport, 3 runs (7 atoms, 6 bands): from 3 s (48 irreducible k-points) to 3 s (290 irreducible k-points) on 4 vCPUs (AMD EPYC), summing to 9 s.", "Together these used 23 vCPU-minutes."]}}